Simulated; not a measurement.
{"formula": "KCaBO3", "space_group": "C2/m", "property": "spin–orbit splittings at the band edges", "method": {"name": "r²SCAN with spin–orbit coupling", "program": "dft", "known_error": "In our tests on 11 semiconductors with no atom heavier than tellurium, r²SCAN's split-off energies were typically 5% under the measured ones (in Carrier and Wei, arXiv:cond-mat/0403409), while its gaps are usually too narrow, and its spin splittings have had only one test against measurement (Sakano et al., arXiv:1205.3005)."}, "notes": ["The bands, and so the gap, were made self-consistent with spin–orbit coupling, with no atom moved.", "The crystal has an inversion, which with time reversal keeps every level twofold, so no band's spins are split.", "The remaining notes are on the crystal's structure and ground state.", "The gap in r²SCAN is typically 20 to 30% too narrow, by our tests."], "caution": "The crystal's structure or ground state is in some doubt; see the notes after the results.", "structure": {"cell": {"a": 11.288, "b": 5.382, "c": 5.914, "beta": 102.81}, "sites": [["K", "2a", 0, 0, 0], ["K", "2c", 0, 0, 0.5], ["Ca", "4i", 0.2817, 0, 0.2729], ["B", "4i", 0.3164, 0, 0.7471], ["O", "4i", 0.2203, 0, 0.8594], ["O", "8j", 0.1384, 0.2814, 0.3208]], "relaxed_in": "r²SCAN", "starting_structure": "a guess, made by putting other elements into a structure that a learned potential had relaxed, and scaling its cell"}, "values": {"r²SCAN_gap_without_the_coupling_eV": 3.69, "r²SCAN_gap_with_the_coupling_eV": 3.69, "valence_top_at": "Γ", "conduction_bottom_at": "Γ", "valence_spin_splitting_meV": 0, "valence_spin_splitting_coefficient_α_eV_Å": 0, "conduction_spin_splitting_meV": 0, "conduction_spin_splitting_coefficient_α_eV_Å": 0}, "ground_state": {"method": "r²SCAN", "program": "dft", "energy_above_hull_meV_per_atom": 155, "magnetic_order": "none"}, "notes_on_the_results": {"notes": ["Without the coupling, neither edge is a threefold level that lies clear of the other bands, so no split-off energy is given.", "The remaining notes are on the crystal's structure and ground state.", "The crystal's relaxation moved far from the starting structure.", "The crystal lies 155 meV per atom above another structure of this formula, one from Alexandria in space group P6_3/mmc."]}, "run_times": {"this_property": ["r²SCAN+SOC single point with band energies (12 atoms, 60 k-points, with a search for the band edges over many further k-points): 11 s on 16 vCPUs (AMD EPYC)."]}}